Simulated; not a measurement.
{"formula": "TiF3", "space_group": "Cmmm", "property": "band gap", "method": {"name": "HSE06, without phonons or spin–orbit coupling", "program": "dft", "known_error": "In our tests on 44 magnetic insulators of 3d metals, HSE06 missed the measured gap, mostly an edge of absorption, by 0.7 eV on average, and was usually too wide."}, "notes": ["Whether the gap is direct is judged in the zone of the magnetic cell, which is twice as large as the crystal's primitive cell and folds its bands.", "Excitations within a partly filled d shell can absorb light far below this gap.", "The remaining notes are on the crystal's structure and ground state.", "r²SCAN+U can choose the wrong magnetic order, or give one to a crystal that really has none.", "A U can give moments to a compound with one d electron that really has none, as it does the metal SrVO₃, and VO₂, whose ions really pair.", "With a U, an order of the d orbitals can distort a crystal far more than it really does."], "structure": {"cell": {"a": 5.422, "b": 5.707, "c": 3.971}, "sites": [["Ti", "2a", 0, 0, 0], ["F", "2d", 0, 0, 0.5], ["F", "4e", 0.25, 0.25, 0]], "relaxed_in": "r²SCAN+U (U = 1.4 eV on Ti)", "starting_structure": "a calculated one from the Materials Project"}, "values": {"band_gap_eV": 2.61, "gap_type": "indirect", "least_direct_gap_eV": 2.67, "sizes_of_the_largest_moments_within_atomic_spheres_μB": {"Ti": 0.72}}, "ground_state": {"method": "r²SCAN+U", "program": "dft", "energy_above_hull_meV_per_atom": 19, "band_gap_eV": 1.41, "magnetic_order": "antiferromagnetic"}, "notes_on_the_results": {"notes": ["The remaining notes are on the crystal's structure and ground state.", "The crystal's relaxation began in space group Pm-3m with 4 atoms in the primitive cell, and didn't keep that symmetry.", "The crystal lies 19 meV per atom above another structure of this formula, one from the Materials Project in space group C2/c."]}, "run_times": {"this_property": ["HSE06 single point (8 atoms, 4×4×4 k-mesh, spin-polarised): 9 s on 16 vCPUs (AMD EPYC)."]}}